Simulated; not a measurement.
{"formula": "LiBr", "space_group": "Fm-3m", "property": "relaxed structure and ground state", "method": {"name": "vdW-DF2", "program": "VASP 6.6.1", "in_general": "The crystal is relaxed with density functional theory in VASP, a plane-wave PAW code, using vdW-DF2, a nonlocal van der Waals functional, with spin. DFT starts from a learned potential's guess (PET-MAD or PET-OMat) where that lies near the starting structure, and from the starting structure too where the guess goes far. A few collinear magnetic orders are tried wherever a moment survives, and the relaxation keeps the starting symmetry unless such an order lowers it. All this is at 0 K, for perfectly ordered crystals, without zero-point energy, spin–orbit coupling or a Hubbard U. VASP gives the energies, forces and stresses, and our own optimiser moves the atoms and the cell, with the stress corrected for the finite cutoff."}, "values": {"volume_Å3_per_atom": 21.97, "density_g_per_cm3": 3.28, "formation_energy_eV_per_atom": -1.684, "band_gap_eV": 4.71, "least_direct_gap_eV": 4.71, "magnetic_order": "none"}, "structure": {"cell": {"a": 5.601}, "sites": [["Li", "4a", 0, 0, 0], ["Br", "4b", 0.5, 0.5, 0.5]], "relaxed_in": "vdW-DF2", "starting_structure": "a measured one from the Crystallography Open Database", "before_relaxation": {"space_group": "Fm-3m", "cell": {"a": 5.501}, "sites": [["Li", "4a", 0, 0, 0], ["Br", "4b", 0.5, 0.5, 0.5]]}}, "measured": ["Measured at an unlisted temperature: a = 5.501 Å (Wyckoff, Crystal Structures, volume 1, 1963; COD 9008664). The relaxed volume is 5.5% larger."], "notes_on_the_results": {"notes": ["Relaxed LiBr: space group Fm-3m, 2 atoms in the primitive cell, 21.97 Å³ per atom, 3.28 g/cm³", "Neighbours: Li has 6 Br at 2.80 Å [LiBr₆ octahedron]. Br has 6 Li at 2.80 Å. The shortest Li–Li distance is 3.96 Å.", "Formation energy: −1.684 eV per atom, from bcc Li (space group Im-3m) and solid Br₂ (space group Cmce).", "Magnetism: no moments survive from a start with parallel spins.", "Band gap (vdW-DF2): 4.71 eV, direct, at Γ. The valence bands are as high at a point near k = (0.17, 0.17, 0), to within 0.01 eV. Here k is in the reciprocal axes of the conventional cell."]}, "run_times": {"this_calculation": ["VASP, vdW-DF2 single point, 2 runs (2 atoms): 7 s (5×5×5 k-mesh, spin-polarised, light settings) and 9 s (432 k-points) on 16 vCPUs (AMD EPYC).", "The learned potential PET-OMat, finite-difference Hessian to precondition DFT's relaxation (2 atoms): 9 s on 4 vCPUs (AMD EPYC).", "VASP, vdW-DF2 relaxation (2 atoms, 5×5×5 k-mesh, 3 steps): 22 s on 16 vCPUs (Intel Xeon).", "VASP, vdW-DF2 single point with band energies (2 atoms, 6×6×6 k-mesh, bands at 78 k-points): 12 s on 16 vCPUs (AMD EPYC).", "Together these used 14 vCPU-minutes."]}}